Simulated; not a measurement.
{"formula": "YAu5Al2", "space_group": "Immm", "property": "optical response and colour of a metal", "method": {"name": "r²SCAN", "program": "dft", "known_error": "In our tests on 21 metals, its reflectance near 633 nm missed the measured one by 4 percentage points in the median, but by 19 to 28 in copper, TiN and AuAl₂, and in an earlier test by 38 in VN."}, "notes": ["The spectrum is that of independent particles, without local fields or spin–orbit coupling. The free electrons' damping isn't calculated, but taken as 0.1 eV. The transitions between bands are smeared by 0.1 eV, and their lifetimes, which would smooth peaks and dips, are left out.", "A reflectance is a flat surface's at normal incidence, and the colour is that of its mirror reflection in daylight. They and ε are means over polarisations. The film is free-standing and has that mean ε, and the sunlight is AM1.5G. The sphere is far smaller than the wavelength, and a value for a range is a mean over photon energy.", "r²SCAN puts the filled d bands of Au too high, so any transitions from them begin too low, in a true metal by some tenths of an eV.", "The lowest plasmon is taken as the first energy at which ε₁ rises through zero with an ε₂ under 2, or under 5 if that zero is sharp. The strongest peak of energy loss can lie far higher. Over 8 eV ε₁ often grazes zero, so the plasmon can be many eV wide, and another zero could have counted. Its energy hasn't been tested against measurement."], "values": {"unscreened_plasma_energy_of_free_electrons_eV": 5.23, "least_unscreened_plasma_energy_over_polarisations_eV": 4.34, "polarisation_of_plasmon_and_onset": "along a", "lowest_plasmon_eV": 10.63, "interband_onset_eV": null, "reflectance_percent": {"450 nm": 51, "550 nm": 64, "633 nm": 73, "650 nm": 73}, "permittivity_at_633_nm": {"ε1": -15, "ε2": 15}, "interband_ε2": {"0.5 eV": 78, "0.75 eV": 72, "1 eV": 44, "1.25 eV": 33, "1.5 eV": 28, "2 eV": 14, "3 eV": 8.8, "5 eV": 5.3}, "plasmonic_quality_−ε1/ε2_at_633_nm": 0.97, "colour_CIELAB": {"L*": 84, "a*": 2, "b*": 12, "C*": 12}, "sunlight_absorbed_by_an_opaque_piece_percent": 31, "daylight_through_a_10_nm_film_percent": 32, "width_of_hyperbolic_range_eV": 0.0, "absorption_of_a_small_sphere_in_water_um2_per_um3": {"400 to 700 nm": 23, "700 to 1350 nm": 3.5}, "mean_interband_ε2_from_800_to_2500_nm": 50}, "structure": {"cell": {"a": 3.874, "b": 7.25, "c": 10.883}, "sites": [["Y", "2a", 0, 0, 0], ["Au", "2d", 0.5, 0, 0.5], ["Au", "8l", 0, 0.2162, 0.3651], ["Al", "4j", 0.5, 0, 0.2605]], "relaxed_in": "r²SCAN", "starting_structure": "a calculated one from the Alexandria database"}, "ground_state": {"method": "r²SCAN", "program": "dft", "energy_above_hull_meV_per_atom": 101, "magnetic_order": "none"}, "notes_on_the_results": {"notes": ["The free electrons' plasma energy is 5.23 eV (5.7 along a, 4.3 along b and 5.5 along c). The plasmon is given for light polarised along a, where the crystal conducts best. That polarisation's ε₁ first rises through zero at 5.63 eV, but with an ε₂ of 3.8 that is too damped to count as a plasmon. With such a loss a zero counts only if its width is under a fifth of its energy, and this one's width is 4.12 eV. The lowest zero that is sharp, or has little loss, is the plasmon at 10.63 eV.", "For light polarised along a, the ε₂ of the transitions between bands is already over 1 at 0.3 eV, the lowest energy that is looked at, so no onset is given. A clear window, in which it stays under 1 just above the plasmon, is looked for only where the plasmon lies under 5 eV.", "The absorption of a small sphere of it in water has no strong, clear peak between 0.5 and 5 eV, but rises to 95 μm² per μm³ by 5 eV. The sphere's plasmon needs ε₁ near −3.5 and a small ε₂.", "From 5.63 eV to 6.67 eV, ε₁ is negative for one polarisation and positive for another, and that is the widest of several such stretches. But to count as hyperbolic it has to be larger in size than ε₂ in both, and no such range is 0.05 eV wide. Within that stretch it comes nearest at 5.88 eV, where ε is 0.43 + 4.2i along a, −1.0 + 4.4i along b and −1.7 + 3.5i along c."]}, "run_times": {"this_property": ["r²SCAN single point with independent-particle optics (8 atoms, 400 k-points, 100-point k-mesh for the optics, 109 bands, k·p interpolation between the k-points): 92 s on 4 vCPUs (Intel Xeon)."]}}